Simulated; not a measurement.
{"formula": "LiLa2OsO6", "space_group": "P2_1/c", "property": "orbital make-up of the electronic states", "method": {"name": "r²SCAN, with Löwdin's projections of the states", "program": "our DFT code", "known_error": "In our tests on 61 crystals, our DFT code and VASP agreed within 0.05 eV on a centre and 1 point on a share nine times in ten, but another choice of orbitals often changes a share by 10 to 60% of itself, and typically moves a centre by 0.1 eV, or by 0.3 for an early metal's d and 0.7 for a metal's p."}, "notes": ["Our DFT code projects the states on free atoms' orbitals, made orthogonal by Löwdin's method, and our own script averages over energy, so counts and shares are approximate.", "A shell's centre is the mean energy of the middle 80% of its filled states, over all its element's atoms, and its marks are the means around their 10% and 90% points. Its count includes its share of the bonds, so a formally empty shell has one too.", "What a shell has below the lowest energy that is counted, as in the 2s bands of N, O and F, is left out, so its count can be short.", "Energies are from the valence-band top, and states are counted down to −12 eV. A shell may have gaps between its marks, so its centre is a mean and needn't be a level. Weight in a distant band can pull a mark far out, and the centre too.", "The shares of the highest filled and the lowest empty state are means over any states that are degenerate with them. Those within 0.3 eV can differ, since a flatter band nearby can outweigh that state.", "The rest of the states lies in shells that aren't named, such as most elements' outer s, or in no orbital, as between the atoms. Most metals' empty p shells aren't projected on, so their neighbours' counts and shares take in part of that weight.", "The d shell of La is wide enough to take in part of the neighbours' states, so its weight in the filled states can be too high.", "The f shell of La is empty in the free atom, so its count is mixed in from other states, and its weight in the filled states depends much on the projection.", "r²SCAN puts the empty f levels of La too low, so their share of the lowest empty states can be too high.", "These states are calculated without spin–orbit coupling, which would split Os 5d.", "The remaining notes are on the crystal's structure and ground state.", "With spin–orbit coupling a gap in r²SCAN is usually too narrow, so it needn't be nearer the real one than the gap without.", "The magnetic orders were compared without spin–orbit coupling, which is strong on Os, and can change which is lowest.", "r²SCAN can choose the wrong magnetic order, or give one to a crystal that really has none."], "caution": "The crystal's structure or ground state is in some doubt; see the notes after the results.", "values": {"filled_shells": {"La 5d": {"electrons_per_atom": 1.1, "centre_eV": -4.01, "lower_mark_eV": -6.1, "upper_mark_eV": -1.8}, "La 4f": {"electrons_per_atom": 0.2, "centre_eV": -2.98, "lower_mark_eV": -5.2, "upper_mark_eV": -1.1}, "Os 5d": {"electrons_per_atom": 5.2, "centre_eV": -4.45, "lower_mark_eV": -6.4, "upper_mark_eV": -0.2}, "O 2p": {"electrons_per_atom": 4.8, "centre_eV": -3.49, "lower_mark_eV": -6.0, "upper_mark_eV": -1.7}}, "shares_within_0.3_eV_of_the_valence_band_top_percent": {"O 2p": 46, "Os 5d": 46, "La 5d": 4, "La 4f": 1, "the rest": 3}, "shares_within_0.3_eV_of_the_conduction_band_bottom_percent": {"Os 5d": 59, "O 2p": 29, "La 5d": 5, "La 4f": 4, "the rest": 3}, "shares_of_the_highest_filled_state_percent": {"O 2p": 50, "Os 5d": 45, "La 5d": 2, "La 4f": 2, "the rest": 2}, "shares_of_the_lowest_empty_state_percent": {"Os 5d": 61, "O 2p": 25, "La 5d": 7, "La 4f": 4, "the rest": 3}}, "structure": {"cell": {"a": 5.562, "b": 5.674, "c": 9.628, "beta": 125.14}, "sites": [["Li", "2a", 0, 0, 0], ["La", "4e", 0.2396, 0.0479, 0.7489], ["Os", "2d", 0.5, 0, 0.5], ["O", "4e", 0.1745, 0.1979, 0.4578], ["O", "4e", 0.2596, 0.7179, 0.455], ["O", "4e", 0.3399, 0.0208, 0.2578]], "relaxed_in": "r²SCAN", "starting_structure": "a calculated one from the Materials Project"}, "ground_state": {"method": "r²SCAN", "program": "our DFT code", "energy_above_hull_meV_per_atom": 0, "magnetic_order": "antiferromagnetic"}, "notes_on_the_results": {"notes": ["The remaining notes are on the crystal's structure and ground state.", "The ground state's band edges weren't searched for again with spin–orbit coupling, so its gap with that may be too wide.", "Without a U, the gap in r²SCAN of a compound with moments on an open d shell can be several times too narrow."]}, "run_times": {"this_property": ["Our DFT code, r²SCAN single point with density of states (40 atoms, 4×4×4 k-mesh, 7×7×7 k-mesh for the density of states, spin-polarised): 2.8 min on 16 vCPUs (AMD EPYC)."]}}